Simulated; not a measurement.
{"formula": "CoPd2F9", "space_group": "C2", "property": "Bader charges", "method": {"name": "r²SCAN+U (U = 2.3 eV on Co), with Bader's analysis of the density", "program": "our DFT code", "known_error": "In our tests on over 100 crystals, our DFT code's and VASP's mean charges of an element differed by 0.01 e in the median, and by about 0.3 e at most, in perchlorates, where our DFT code's match a calculation with all the electrons."}, "notes": ["Sites are numbered by element in the order of the structure's list, and are given only where an element's atoms differ by 0.05 e or more.", "A Bader charge is not an oxidation state: in a salt it's usually smaller, and in an alloy it also counts how the atoms share the space.", "Our own script averages the atoms' charges, and gives any maximum of the density on a bond between two like atoms of a non-metal or metalloid to those atoms.", "The remaining notes are on the crystal's structure and ground state.", "r²SCAN+U can choose the wrong magnetic order, or give one to a crystal that really has none.", "With a U, an order of the d orbitals can distort a crystal far more than it really does."], "caution": "The crystal's structure or ground state is in some doubt; see the notes after the results.", "values": {"mean_charges_e": {"Co": 1.66, "Pd": 1.77, "F": -0.58}, "charges_of_unlike_sites_e": {"F1": -0.54, "F2": -0.59, "F3": -0.63, "F4": -0.58, "F5": -0.54}, "mean_basin_volumes_Å3": {"Co": 9.7, "Pd": 11.2, "F": 13.1}}, "structure": {"cell": {"a": 8.57, "b": 4.865, "c": 7.201, "beta": 90.03}, "sites": [["Co", "2a", 0, 0, 0], ["Pd", "4c", 0.1722, 0.5047, 0.3358], ["F", "2b", 0, 0.6448, 0.5], ["F", "4c", 0.0253, 0.3266, 0.1736], ["F", "4c", 0.1543, 0.8574, 0.8208], ["F", "4c", 0.1619, 0.823, 0.1774], ["F", "4c", 0.171, 0.1743, 0.4986]], "relaxed_in": "r²SCAN+U (U = 2.3 eV on Co)", "starting_structure": "a calculated one, made by putting other elements into a structure from the Materials Project or the Crystallography Open Database and relaxing it with the learned potential PET-OMat"}, "ground_state": {"method": "r²SCAN+U", "program": "our DFT code", "energy_above_hull_meV_per_atom": 67, "magnetic_order": "ferrimagnetic"}, "repeats": [{"of": "Bader's analysis", "report": ["The program critic2 divided VASP's r²SCAN+U density of our DFT code's structure among the atoms by Bader's method.", "VASP can't search for the lowest filling of the d orbitals, so it was started from the one that our DFT code found, and kept that.", "Bader charges, in e, as each element's mean: Co +1.68, Pd +1.76 and F −0.58.", "Where an element's atoms differ, their charges by site are: F1 −0.54, F2 −0.59, F3 −0.63, F4 −0.58 and F5 −0.54."]}], "notes_on_the_results": {"notes": ["The remaining notes are on the crystal's structure and ground state.", "The crystal's relaxation began in space group P321 with 12 atoms in the primitive cell, and didn't keep that symmetry.", "The gap depends on the magnetic order: on the k-points of the final runs in r²SCAN+U, an order with opposed spins at +5.0 meV per Co has a gap about 0.4 eV wider than the given order's.", "The crystal has moments on Pd, which has no U, and in our tests on such compounds so narrow a gap in r²SCAN+U was typically a seventh of HSE06's."]}, "run_times": {"this_property": ["Our DFT code, r²SCAN+U single point with Bader charges (12 atoms, 288 k-points, spin-polarised): 50 s on 16 vCPUs (AMD EPYC)."]}}